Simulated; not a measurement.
{"formula": "AlSiP3", "space_group": "Pnma", "property": "point defect", "of": {"defect": "P vacancy", "site": ["P", "8d", 0.1101, 0.0588, 0.6068]}, "method": {"name": "HSE06 supercell at one k-point, with the atoms held where r²SCAN left them after a search in PBEsol, and corrected for its size", "program": "VASP 6.6.1, with our DFT code for the band gap and the permittivities, and pydefect 0.10.1 for the correction", "known_error": "This sort of defect wasn't checked systematically, but donors' levels deeper than 0.1 eV were 0.3 eV from measured ones on average, and anion vacancies' 0.5 eV."}, "caution": "Some of these results are doubtful; see the notes after them.", "structure": {"cell": {"a": 5.886, "b": 9.886, "c": 6.114}, "sites": [["Al", "4a", 0, 0, 0], ["Si", "4c", 0.0001, 0.25, 0.4378], ["P", "4c", 0.1136, 0.25, 0.0878], ["P", "8d", 0.1101, 0.0588, 0.6068]], "relaxed_in": "r²SCAN", "starting_structure": "a measured one from the Crystallography Open Database"}, "values": {"host_band_gap_eV": 0.87, "stable_charges": [1, 0, -1], "transition_levels": [{"charges": "+1/0", "above_valence_band_eV": 0.54, "below_conduction_band_eV": 0.33}, {"charges": "0/-1", "above_valence_band_eV": 0.85, "below_conduction_band_eV": 0.03}]}, "ground_state": {"method": "r²SCAN", "program": "our DFT code", "energy_above_hull_meV_per_atom": 12, "magnetic_order": "none"}, "notes_on_the_results": {"notes": ["Charges from +3 to −1 were calculated, in a supercell of 80 atoms whose images lie 11.8 Å apart. There, at one mean-value k-point, away from Γ, VASP relaxed 15 defect structures with PBEsol, and then, with r²SCAN, the best at each charge that the defect held. A relaxation stops, often at its first step in the second functional, once it is predicted to gain under 4 meV more in the first or 8 meV in the second, and that gain is counted. One that runs out of steps may have up to 50 meV left. The size correction (after Kumagai and Oba) uses a static permittivity of 15 to 22 by axis. Of two sites it is on the one that is lowest at a charge of +1, by 0.25 eV in PBEsol. Its other charges were started only there, and on another site its levels may differ.", "VASP then ran HSE06 on three of the defect's structures and on the perfect cell, with the atoms held. Those are the states that were stable in r²SCAN or might become so, and the hybrid hasn't tested any other charge. The valence-band top is the perfect cell's highest level, moved by r²SCAN's step from its k-point to the true top, and the gap of 0.9 eV is HSE06's by our DFT code.", "As the Fermi level rises through the gap, the defect's charge goes from +1 to 0, then −1. (+1/0) lies 0.54 eV above the valence-band top and 0.33 eV below the conduction-band bottom. (0/−1) lies 0.85 eV above the valence-band top and 0.03 eV below the conduction-band bottom.", "Counting from the valence-band top, the study from r²SCAN's energies, in the same gap, has (+1/0) at 0.54 eV.", "At a charge of +1, its nearest P (at first 2.18 Å away) moves about 0.25 Å inwards, its nearest Si (at first 2.25 Å away) moves about 0.1 Å inwards, and its 2 nearest Al (at first 2.46 to 2.56 Å away) move about 0.3 Å outwards, and one P and one Si have formed a bond of 2.48 Å. At a charge of 0, with one unpaired electron and 65% of the atoms' spin on one Si and one P, its nearest P (at first 2.18 Å away) moves about 0.2 Å inwards, its nearest Si (at first 2.25 Å away) moves about 0.25 Å inwards, and its 2 nearest Al (at first 2.46 to 2.56 Å away) move about 0.25 Å outwards. At a charge of −1, its nearest P (at first 2.18 Å away) moves by under 0.05 Å on average, its nearest Si (at first 2.25 Å away) moves about 0.45 Å inwards, and its 2 nearest Al (at first 2.46 to 2.56 Å away) move about 0.2 Å outwards.", "The level (0/−1) lies so near the conduction-band bottom that the charge −1 may not be stable.", "The remaining notes are on the crystal's structure and ground state.", "At its size, the gap in r²SCAN is typically 20 to 40% too narrow, by our tests, and can be under half the real one."]}, "run_times": {"this_property": ["Our DFT code, r²SCAN single point (20 atoms, 36 k-points): 7 s on 4 vCPUs (AMD EPYC).", "Our DFT code, HSE06 single point with band energies (20 atoms, 75 k-points, bands at 6 k-points): 4.6 min on 16 vCPUs (AMD EPYC).", "Our DFT code, r²SCAN single point with band energies (20 atoms, 75 k-points, bands at 4 k-points): 11 s on 4 vCPUs (AMD EPYC).", "Our DFT code, r²SCAN DFPT Γ-point phonons, permittivity and Born charges with their ground state (20 atoms, 48 k-points, 280-point k-mesh for the density and further k-points of its own for the field's response): 88 s on 16 vCPUs (AMD EPYC).", "pydefect, finite-size charge corrections, 16 runs: 2 to 3 s each on 4 vCPUs (AMD EPYC), summing to 35 s.", "Its runs, timed or not, include those on the perfect crystal, and the semilocal search for the defect's structures."]}}